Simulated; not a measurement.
{"formula": "PdAgAu2", "space_group": "P4/mmm", "property": "electric field gradients and quadrupole couplings", "method": {"name": "r²SCAN", "program": "our DFT code", "known_error": "These runs use's own PAW data, which differ from the ground state's."}, "notes": ["The gradients are for atoms at rest. Vzz is the tensor's principal value of largest size. A coupling is the size of eQVzz/h, for the isotope's tabulated quadrupole moment Q (Stone, IAEA, INDC(NDS)-0833, 2021).", "Spin–orbit coupling is left out, which can move the gradients at and beside Au. In our tests it moved some heavy elements' by next to nothing, and Bi's in Bi₂Se₃ by over half."], "caution": "Some of these results are doubtful; see the notes after them.", "values": {"sites": {"Pd": {"Vzz_1e21_V_per_m2": -1.28, "asymmetry": 0.0, "isotope": "105Pd", "quadrupole_coupling_size_MHz": 20.5, "highest_NQR_line_MHz": 6.15}, "Ag": {"Vzz_1e21_V_per_m2": 0.65, "asymmetry": 0.0}, "Au": {"Vzz_1e21_V_per_m2": -6.86, "asymmetry": 0.54, "Vzz_axis": "at right angles to c", "isotope": "197Au", "quadrupole_coupling_size_MHz": 90.8, "highest_NQR_line_MHz": 47.6}}}, "structure": {"cell": {"a": 4.058, "c": 4.064}, "sites": [["Pd", "1a", 0, 0, 0], ["Ag", "1c", 0.5, 0.5, 0], ["Au", "2e", 0, 0.5, 0.5]], "relaxed_in": "r²SCAN", "starting_structure": "a calculated one from the Alexandria database"}, "ground_state": {"method": "r²SCAN", "program": "our DFT code", "energy_above_hull_meV_per_atom": 0, "magnetic_order": "none"}, "notes_on_the_results": {"notes": ["By Löwdin's projections in our DFT code, Au's d orbitals hold 9.77 electrons, and dxy + dx²−y² − (dxz + dyz)/2 − dz² is 0.00, with z along the axis of Vzz. These counts move charge from anions to cations, so they compare only between sites with like neighbours, and to about 0.03 electron. A positive imbalance makes Vzz more positive, but uneven p orbitals, which aren't counted, often outweigh it.", "The gradient at Pd is what is left of large parts that cancel. In our repeats of gradients over 0.3 × 10²¹ V/m² that passed our other checks, our DFT code's and VASP's sizes differed by over a quarter at 3 of 36 sites of Pd.", "The gradient at Au is less sure than the known error says. Those of linear gold(I) were 11 to 38% too small, and those of square-planar gold(III) up to 1.9 mm/s off, most of all where the measured one is near zero.", "At Pd and Ag, a coarser mesh of k-points may change the gradient by up to a quarter, or by 0.04 × 10²¹ V/m² where it is small.", "The remaining notes are on the crystal's structure and ground state.", "Learned potentials relaxed some other structures of this formula and put them higher, and DFT didn't calculate them, so one may still be lower."]}, "run_times": {"this_property": ["Our DFT code, r²SCAN single point with electric field gradients (4 atoms, 14,896 k-points): 2.6 min on 4 vCPUs (Intel Xeon).", "Our DFT code, r²SCAN single point with electric field gradients on a coarser k-mesh as a check (4 atoms, 5,488 k-points): 40 s on 4 vCPUs (Intel Xeon).", "Our DFT code, r²SCAN single point (4 atoms, 3,136 k-points): 21 s on 4 vCPUs (AMD EPYC).", "Together these used 15 vCPU-minutes."]}}